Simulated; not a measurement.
{"formula": "Lu2Mo3O12", "space_group": "Pbcn", "property": "point defect", "of": {"defect": "Lu vacancy"}, "method": {"name": "r²SCAN supercell at one k-point, searched from several starting structures in PBEsol, corrected for its size, and set against HSE06's band edges", "program": "VASP 6.6.1, with our DFT code for the band edges and the permittivity, and pydefect 0.10.1 for the correction", "known_error": "This sort of defect wasn't checked systematically, but donors' levels deeper than 0.1 eV were 0.4 eV from measured ones on average, and anion vacancies' 0.6 eV, and localised holes were up to 0.8 eV too deep; formation energies were 0.5 eV off for Schottky and Frenkel pairs, nearly all in halides, and a like calculation of neutral oxygen vacancies was 0.8 eV off."}, "notes": ["Charges from +3 to −3 were calculated, in a supercell of 68 atoms whose images lie 9.9 Å apart. There, at one mean-value k-point, away from Γ, VASP relaxed 71 defect structures with PBEsol, and then, with r²SCAN, the best at each charge that the defect held. A relaxation stops, often at its first step in the second functional, once it is predicted to gain under 4 meV more in the first or 8 meV in the second, and that gain is counted. One that runs out of steps may have up to 50 meV left. The size correction (after Kumagai and Oba) uses a static permittivity of 6.7 to 7.3 by axis.", "The remaining notes are on the crystal's structure and ground state.", "In a wide-gap oxide of Ti, V, Nb, Ta, Mo or W, the gap in r²SCAN is typically 0 to 15% below the measured edge of absorption, by our tests."], "caution": "Some of these results are doubtful; see the notes after them.", "values": {"host_band_gap_eV": 5.49, "stable_charges": null, "transition_levels": [{"charges": "+2/0", "above_valence_band_eV": 1.82, "below_conduction_band_eV": 3.66}, {"charges": "0/-1", "above_valence_band_eV": null, "below_conduction_band_eV": null}, {"charges": "-1/-2", "above_valence_band_eV": null, "below_conduction_band_eV": null}, {"charges": "-2/-3", "above_valence_band_eV": 2.77, "below_conduction_band_eV": 2.71, "kind": "hole localised at the defect"}], "formation_energy_with_fermi_level_at_valence_band_top_eV": {"+3": 3.35, "+2": 2.56, "+1": 4.43, "0": 6.21, "-1": null, "-2": 11.22, "-3": 13.99}, "formation_energy_with_fermi_level_in_mid_gap_eV": null, "growth_for_these_energies": {"favours_the_defect": "most", "chemical_potentials_from_elements_at_0_K_eV": {"Lu": -8.86}, "in_equilibrium_with": ["O₂ gas at 1000 K and 1 bar", "solid Lu₂Mo₄O₁₅ from the Materials Project"]}, "opposite_growth": {"chemical_potentials_from_elements_at_0_K_eV": {"Lu": -6.23}, "in_equilibrium_with": ["solid Lu₂MoO₆ from the Materials Project", "solid MoO₂ from the Materials Project"], "adds_to_formation_energy_eV": 2.62}, "unpaired_electrons": {"+2": 1, "0": 1, "-1": 0, "-2": 1, "-3": 0}}, "structure": {"cell": {"a": 13.753, "b": 9.877, "c": 9.982}, "sites": [["Lu", "8d", 0.1183, 0.2492, 0.0338], ["Mo", "4c", 0, 0.974, 0.25], ["Mo", "8d", 0.1439, 0.3939, 0.383], ["O", "8d", 0.0312, 0.3221, 0.4268], ["O", "8d", 0.0602, 0.1286, 0.8682], ["O", "8d", 0.0858, 0.0778, 0.1684], ["O", "8d", 0.1399, 0.4298, 0.9102], ["O", "8d", 0.1668, 0.3616, 0.2122], ["O", "8d", 0.2364, 0.3216, 0.4826]], "relaxed_in": "r²SCAN", "starting_structure": "a calculated one from the Materials Project"}, "ground_state": {"method": "r²SCAN", "program": "our DFT code", "energy_above_hull_meV_per_atom": 0, "magnetic_order": "none"}, "notes_on_the_results": {"notes": ["Aligned by the mean electrostatic potential, HSE06's valence-band top lies 0.72 eV below r²SCAN's, and its conduction-band bottom 0.37 eV above r²SCAN's, whose gap is 4.39 eV with the supercell's settings. Unless it is said below, a deep level stays put while those edges move, so its depth changes by that edge's shift.", "The level (+2/0) takes more than one electron at once, but there the charge +1 lies 0.04 eV higher, so near that a negative U isn't shown. At the level (−2/−3) the hole is localised on a single O (one with 1 Mo neighbour). Its energy is taken from the orbital that it empties, in the distorted cell with that orbital filled, since r²SCAN would spread it out, and moves with the valence-band top from r²SCAN to HSE06.", "At a charge of −3, its 6 nearest O (at first 2.18 to 2.21 Å away) move by 0.2 to 0.4 Å outwards. At a charge of 0, with one unpaired electron and 92% of the atoms' spin on two O, one O atom nearby moves 2.0 Å towards the site, and then has 1 Mo at 1.69 Å, while 4 other O atoms move 1.0 to 1.3 Å, and two O have formed a bond of 1.32 Å. At a charge of +2, with one unpaired electron and 94% of the atoms' spin on two O, one O atom nearby moves 2.8 Å, and then has 1 O at 1.25 Å, while 2 other O atoms move 2.0 to 2.2 Å towards the site, and 3 atoms have between them formed 2 O–O bonds of 1.25 to 1.56 Å. At a charge of −2 the defect has the localised hole. 67% of its orbital is on one O, with 24% in all on two more O nearby. The first O's bond to Mo, of 1.69 Å, lengthens by 0.13 Å.", "At a charge of +1 it or the atoms near it can rearrange, but the best such structure that was found misses being stable by 0.04 eV where it comes nearest: one O atom nearby moves 2.7 Å towards the site, and then has 1 O at 1.50 Å, and 3 atoms have between them formed 2 O–O bonds of 1.41 to 1.50 Å.", "The following capture's numbers are only for information, and aren't settled, since the energy of one of its two charges isn't. At a charge of 0 the defect can capture an electron from the conduction-band bottom, which frees 2.75 eV. The atoms then rearrange, by 25.9 amu^½ Å in mass-weighted distance, and give 2.39 eV to phonons, so the emission peaks at 0.36 eV. Of that relaxation, 0.42 eV is the correction for the cell's size, mostly for the ions' polarisation beyond it. The motion and its forces are only those within the cell. An atom moves by 1.5 Å or more, so that distance is too long if a like site lies nearer. By the forces that set off that motion, the phonons' mean energy is 47 meV, and so the Huang–Rhys factor is 51. That makes the band 0.79 eV wide at half its height in the cold, and 0.93 eV at 300 K. The two states' parabolas cross 0.01 eV up, which is the classical barrier to capture without light. Any error in HSE06's gap passes into these energies. This capture is at the level (0/−1), 2.73 eV above the valence-band top and 2.75 eV below the conduction-band bottom. That isn't among the levels above, since the state at a charge of −1 misses being stable by 0.23 eV where it comes nearest. In that state, one O atom nearby moves 1.1 Å, and then has 1 O at 1.45 Å, while 6 other O atoms move 0.6 to 0.8 Å.", "At a charge of +3, +2, +1 and −1 at least one starting structure didn't settle, or rearranged the whole cell, and is left out. At a charge of −1 or above, the vacancy's holes can bond the anions around it in many ways. So further starting structures brought those anions together, or moved one towards the empty site. The most promising new structures, if any, were also relaxed in r²SCAN, and count where it finds them clearly lower. A still lower one isn't ruled out.", "The closed shell at a charge of −1 came out unstable beside a stable open one, from whose structure it wasn't started. So a lower form or spin of it may have been missed, and its energy and levels aren't settled. That charge may be the lowest in mid-gap, so the energy there isn't settled. By this method a hole also traps itself in the perfect crystal, by 0.65 eV, so no more than the rest of its depth binds it to the defect.", "These numbers aren't settled, and are only for information. The charges that came out stable are +2, 0, −2 and −3. With the Fermi level at the valence-band top, the formation energy came out at 8.95 eV at a charge of −1. Counted from the valence-band top, the runs put the level (0/−2) at 2.50 eV. In mid-gap the formation energy came out at 5.73 eV.", "O₂ is taken as no richer than at 1000 K and 1 bar, and all else is at 0 K. With the Fermi level less than 0.82 eV below the conduction-band bottom its energy is below zero, so it would form until it had pushed the Fermi level back.", "The size correction reaches 2.3 eV, so the energy at a charge of −3 is less sure. Only the nearest neighbours are listed, so longer bonds may be left out. In such a compound of Mo, HSE06's gap may be too wide as well as too narrow, and the levels' depths err with it. The edges' error also passes into the formation energies of charged states, and of those with a shallow or localised carrier."]}, "run_times": {"this_property": ["Our DFT code, r²SCAN single point (68 atoms, 8 k-points): 43 s on 4 vCPUs (Intel Xeon 6975P-C).", "Our DFT code, HSE06 single point with band energies (68 atoms, 4 k-points, bands at 4 k-points): 17 min on 32 vCPUs (AMD EPYC).", "Our DFT code, r²SCAN single point with band energies (68 atoms, 3×3×3 k-mesh, bands at 4 k-points): 2.1 min on 4 vCPUs (Intel Xeon Platinum 8259CL).", "Our DFT code, r²SCAN DFPT Γ-point phonons, permittivity and Born charges with their ground state (68 atoms, 8 k-points, further k-points of its own for the field's response): 8.0 min on 16 vCPUs (AMD EPYC).", "pydefect, finite-size charge corrections, 90 runs: 1 to 7 s each on 4 vCPUs, summing to 3.8 min.", "Its runs, timed or not, include those on the perfect crystal, and any on an element, but not those behind its hull of competing phases."]}}